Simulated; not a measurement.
{"formula": "Rb2NbI2Cl4", "space_group": "Fmmm", "property": "band gap", "method": {"name": "HSE06, without phonons or spin–orbit coupling", "program": "dft", "known_error": "In our one test on a magnet of a 4d or 5d metal HSE06's gap was about 2 eV wider than the measured one, and in 44 magnetic insulators of 3d metals it missed by 0.7 eV on average."}, "notes": ["Whether the gap is direct is judged in the zone of the magnetic cell, which is twice as large as the crystal's primitive cell and folds its bands.", "Spin–orbit coupling, which is left out, may narrow this gap.", "In our tests on 207 iodides, it took 0.2 eV off the gap in the median, and up to 0.5.", "An atomic sphere holds only a third to three quarters of a 4d or 5d ion's spin.", "The remaining notes are on the crystal's structure and ground state.", "r²SCAN+rVV10 can choose the wrong magnetic order, or give one to a crystal that really has none."], "structure": {"cell": {"a": 10.074, "b": 10.865, "c": 10.748}, "sites": [["Rb", "8f", 0.25, 0.25, 0.25], ["Nb", "4a", 0, 0, 0], ["I", "8i", 0, 0, 0.2632], ["Cl", "8g", 0.2354, 0, 0], ["Cl", "8h", 0, 0.2255, 0]], "relaxed_in": "r²SCAN+rVV10", "starting_structure": "a calculated one, made by putting other elements into a structure from the Materials Project or the Crystallography Open Database and relaxing it with the learned potential PET-OMat"}, "values": {"band_gap_eV": 1.45, "gap_type": "indirect, but nearly direct", "least_direct_gap_eV": 1.46, "band_gap_with_spin_orbit_eV": null, "sizes_of_the_largest_moments_within_atomic_spheres_μB": {"Nb": 0.62}}, "ground_state": {"method": "r²SCAN+rVV10", "program": "dft", "energy_above_hull_meV_per_atom": 17, "band_gap_eV": 0.38, "band_gap_with_spin_orbit_eV": 0.37, "magnetic_order": "antiferromagnetic"}, "notes_on_the_results": {"notes": ["HSE06 with spin–orbit coupling isn't set up here for magnets. The change that the coupling makes in r²SCAN+rVV10 would leave a gap of 1.45 eV, but what it does to this partly filled shell there needn't hold in HSE06."]}, "run_times": {"this_property": ["HSE06 single point with band energies (18 atoms, 16 k-points, bands at 4 k-points, spin-polarised): 29 s on 16 vCPUs (AMD EPYC)."]}}